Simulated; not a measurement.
{"formula": "BaCu2Sb2Se6", "space_group": "P-1", "property": "Bader charges", "method": {"name": "r²SCAN+rVV10, with Bader's analysis of the density", "program": "our DFT code", "known_error": "In our tests on over 100 crystals, our DFT code's and VASP's mean charges of an element differed by 0.01 e in the median, and by about 0.3 e at most, in perchlorates, where our DFT code's match a calculation with all the electrons."}, "notes": ["Sites are numbered by element in the order of the structure's list, and are given only where an element's atoms differ by 0.05 e or more.", "A Bader charge is not an oxidation state: in a salt it's usually smaller, and in an alloy it also counts how the atoms share the space.", "Our own script averages the atoms' charges, and gives any maximum of the density on a bond between two like atoms of a non-metal or metalloid to those atoms.", "The values leave out spin–orbit coupling.", "The remaining notes are on the crystal's structure and ground state.", "r²SCAN+rVV10 puts Cu's and Ag's filled d levels too high, so such a compound's gap is typically 0.6 to 1.1 eV too narrow, and can close."], "values": {"mean_charges_e": {"Ba": 1.49, "Cu": 0.37, "Sb": 0.98, "Se": -0.7}, "charges_of_unlike_sites_e": {"Se1": -0.76, "Se2": -0.71, "Se3": -0.63}, "mean_basin_volumes_Å3": {"Ba": 28.9, "Cu": 17.5, "Sb": 22.2, "Se": 34.2}}, "structure": {"cell": {"a": 6.063, "b": 7.335, "c": 8.585, "alpha": 77.52, "beta": 72.88, "gamma": 65.78}, "sites": [["Ba", "1a", 0, 0, 0], ["Cu", "2i", 0.4327, 0.1988, 0.6727], ["Sb", "2i", 0.1229, 0.2144, 0.4545], ["Se", "2i", -0.0046, 0.3812, 0.7242], ["Se", "2i", 0.2823, 0.8043, 0.5903], ["Se", "2i", 0.4087, 0.0748, 0.1321]], "relaxed_in": "r²SCAN+rVV10", "starting_structure": "a calculated one from the Alexandria database"}, "ground_state": {"method": "r²SCAN+rVV10", "program": "our DFT code", "energy_above_hull_meV_per_atom": 150, "magnetic_order": "none"}, "notes_on_the_results": {"notes": ["The basins leave out 5% of the cell, where the density is under 0.001 electrons per bohr³."]}, "run_times": {"this_property": ["Our DFT code, r²SCAN+rVV10 single point with Bader charges (11 atoms, 120 k-points): 30 s on 16 vCPUs (AMD EPYC)."]}}